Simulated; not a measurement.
{"fragment": "TiCpCl2", "formula": "TiC5H5Cl2", "abbreviations": {"Cp": "cyclopentadienyl, C5H5"}, "face": "TiN(100)", "about": "Part of a network of reactions for the thermal atomic layer deposition of TiN on itself. The slab was cut from the crystal at rev-vdW-DF2's lattice (a = 4.230 Å), and is 6.4 Å thick, with its lowest 50% of atoms held and N and Ti outermost. In rev-vdW-DF2 it had the lowest surface energy of 6 endings with the film's own formula, of 6 low-index faces that aren't polar, each in its smallest cell. In rev-vdW-DF2's tests of this slab with Cl, CO and an adatom, a finer k-mesh than the energies' moved an energy of adsorption by up to 0.03 eV (1.4%), a wider cell (where the site was the same) by 0.010 eV (0.5%), and more held layers by 0.12 eV (6.2%), where the percentages are of those energies' mean size. Its low work function can bring the program's warning of density in the vacuum, but 7.5 Å more vacuum moved the energies of NH₃, NH₂ and Br by under 0.001 eV (0.1% of their binding). Vibrations are taken on a rigid slab, so by the reduced mass the stretch of a bond to one of its N, other than H's, can be a quarter or more too low.", "method": "Plane-wave PAW DFT. rev-vdW-DF2 made the structures and vibrations, from starts that learned potentials proposed, and r²SCAN+rVV10, optB88-vdW and RPBE are single points on those structures. optB88-vdW is close kin to rev-vdW-DF2, so their agreement shows little, and RPBE has no dispersion, so it binds large fragments too weakly. A star marks what is adsorbed. Each fragment is alone in its cell on a clean face, where a film that grows is crowded and rough. Energies are electronic, with no zero-point energy unless they say so. The slab is Ti48N48, with its lowest 48 atoms held, in a cell of 1.07 nm² by 25 Å, with a dipole correction. Its k-mesh is 2×2 shifted for structures and 3×3 for energies, which are extrapolated from a Gaussian smearing of 0.2 eV. Each energy had a search for lower electronic states. rev-vdW-DF2's also tested for a magnet, and the other methods have spin only where it found one. Free molecules and solids were relaxed in rev-vdW-DF2 too, in cells and meshes of their own, and each method has one cutoff for them and the slab. Atoms count as bonded within 1.22 times the sum of their covalent radii plus 0.1 Å, and hollows of different stacking aren't told apart. Wavenumbers are with the slab held still, so by the reduced mass the stretch of a bond to one of its atoms is too low, by up to about half where that atom is much the lighter.", "search": "The learned potential PET-MAD relaxed 112 starts, which were made by docking it at random sites. It then tried 96 changes to the lowest. Another learned potential relaxed 144 more starts. DFT relaxed 2 of the proposed structures.", "known_errors": ["Against 9 binding energies of H, O and small molecules on Ru, Rh and Ir, derived from measurements, the mean absolute error was 0.33 eV (29% of the mean size) in rev-vdW-DF2, 0.49 (43%) in r²SCAN+rVV10, 0.33 (29%) in optB88-vdW and 0.29 (25%) in RPBE. In rev-vdW-DF2, all of them were too strong. RPBE's error is mostly that of NH₃ and two alkanes, which it binds too weakly or not at all. In rev-vdW-DF2, 7 differences between them of over 0.2 eV (0.61 on average) were 25% off, and 100% had the right sign. So rev-vdW-DF2 missed our pass mark (0.2 eV and 25%, with differences under 50% off and 85% right in sign). Trends between faces are barely tested. No measured case had a halogen, a precursor or a large ligand, or was on Mo or a compound.", "In all 26 whole reactions that were checked against tabulated enthalpies (of metal halides, carbonyls and RuO₄), all four methods put the way from the gaseous precursor to the film too far uphill, by a mean 1.6 to 1.9 eV a molecule (47% to 57% of the mean size). Their spread doesn't show this error, and how it's shared among the steps is unknown.", "A random 75 early fragments were searched again, about three times as hard and from another seed. In rev-vdW-DF2 that found a state over 0.1 eV lower (3% of a mean formation energy) in 6 of them, by at most 0.8 eV. The larger ones among them had had about 50 to 65 starts on PET-MAD, where later ones have 112."], "first_starts_that_became_something_else_on_PET-MAD": {"TiH(cyclo[CCHCHCHCH])Cl2*": 2, "Ti(CHCHCHCHCHCl)Cl*": 1}, "formation_energy_eV": {"reaction": "Ti(solid) + 5 CH4(g) + 2 HCl(g) → TiCpCl2* + 8.5 H2(g)", "rev-vdW-DF2": -0.04, "r²SCAN+rVV10": 0.15, "optB88-vdW": -0.35, "RPBE": 2.41, "range": "2.76 eV, 374% of their mean size (0.50 eV without RPBE)", "signs": "differ"}, "in_rev-vdW-DF2": {"bonded": "Ti to 1 N and 4 Ti; Cl to 1 Ti (×2)", "bonds_to_the_slab_Å": {"Ti1–N(s)": [2.05], "Ti1–Ti(s)": [3.0, 3.01, 3.15, 3.16], "Cl12–Ti(s)": [2.49], "Cl13–Ti(s)": [2.5]}, "own_bonds_Å": {"Ti1–C2": 2.34, "Ti1–C4": 2.38, "C2–C4": 1.42, "Ti1–C6": 2.4, "C4–C6": 1.42, "Ti1–C8": 2.38, "C6–C8": 1.42, "Ti1–C10": 2.34, "C2–C10": 1.44, "C8–C10": 1.42, "Ti1–Cl12": 2.37, "Ti1–Cl13": 2.37}, "bader_charge_e": -0.31, "bader_charges_e": {"Ti1": 1.56, "C2": -0.21, "C4": -0.12, "C6": -0.12, "C8": -0.12, "C10": -0.21, "Cl12": -0.67, "Cl13": -0.67}, "work_function_eV": {"clean": 3.17, "with_it": 3.42}, "d_band_centre_of_the_bonded_atoms_when_clean_eV": 0.79, "largest_move_of_a_slab_atom_Å": 0.16, "wavenumbers_cm-1": "48 73 77 97 111 133 140 186 199 215 273 274 333 346 375 588 595 770 779 785 823 823 870 891 972 995 1044 1055 1110 1232 1337 1356 1411 1420 3093 3106 3135 3145 3154", "poses_and_their_eV_above_it_on_the_structures_mesh": [["Ti to 1 N and 4 Ti; Cl to 1 Ti (×2)", 0.0], ["Ti to 1 N and 3 Ti; Cl to 1 Ti (×2)", 0.63]], "structure_Å": "Ti1 0.00 0.00 2.13; C2 -1.79 -1.35 2.78; H3 -2.70 -1.55 2.22; C4 -1.65 -0.36 3.79; H5 -2.37 0.43 4.01; C6 -0.40 -0.53 4.43; H7 0.02 0.11 5.20; C8 0.25 -1.64 3.82; H9 1.24 -2.01 4.07; C10 -0.60 -2.15 2.80; H11 -0.43 -3.08 2.25; Cl12 -0.55 2.28 2.46; Cl13 2.32 0.34 2.47; Ti(s) -0.45 2.05 -0.02; Ti(s) 2.08 0.35 -0.02; Ti(s) -2.17 -0.50 -0.10; Ti(s) 0.39 -2.21 -0.10; N(s) -0.04 -0.09 0.08"}, "run_times": ["a search for a fragment's poses with the learned potential PET-MAD (109 atoms): 496 s on 16 vCPUs (Intel Xeon).", "relaxations with a learned potential, and not DFT (109 atoms): 21 s on one shared H100.", "rev-vdW-DF2 relaxation of a slab, 3 runs (96 to 109 atoms): 72 to 1,123 s each on 16 vCPUs (AMD EPYC, Intel Xeon).", "rev-vdW-DF2 single point on a slab, with a search for lower electronic states, 3 runs (96 to 109 atoms): 53 to 378 s each on 16 vCPUs (AMD EPYC, Intel Xeon).", "r²SCAN+rVV10 single point on a slab, with a search for lower electronic states, 2 runs (96 to 109 atoms): 141 to 154 s each on 16 vCPUs (AMD EPYC).", "optB88-vdW single point on a slab, with a search for lower electronic states, 2 runs (96 to 109 atoms): 53 to 128 s each on 16 vCPUs (AMD EPYC, Intel Xeon).", "RPBE single point on a slab, with a search for lower electronic states, 2 runs (96 to 109 atoms): 56 to 125 s each on 16 vCPUs (Intel Xeon).", "rev-vdW-DF2 force constants of an adsorbate by finite differences in the DFT code, 3 runs (109 atoms): 457 to 1,231 s each on 16 vCPUs (AMD EPYC, Intel Xeon)."]}